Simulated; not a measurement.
{"material": "amorphous Si₇₈Zn₂₂ oxide", "family": "silicate glasses and oxynitrides", "design": {"base": "Si", "second": "Zn", "second_percent": 22, "third": null, "third_percent": 0, "fourth": null, "fourth_percent": 0, "nitrogen": 0}, "nominal_atomic_percent": {"O": 64.03, "Si": 28.06, "Zn": 7.91}, "method": "The learned potential PET-MAD-S 1.6 cooled 6 melts of about 100 atoms (starting temperature 3800 to 4500 K) at 83 to 99 K/ps, with its pressure corrected to DFT's, to 45% of their starting temperature, and then to 300 K in a few ps. r²SCAN+rVV10 then relaxed each glass's atoms and volume at 0 K. Springs kept the hot anions from pairing. So fast a quench leaves more disorder than a real glass has, and the composition may really crystallise or unmix. VASP then calculated the cells in r²SCAN+rVV10 at one k-point, without spin. A cell counts as relaxed if no force is over 0.15 eV/Å. A learned potential proposes how the ions follow a strain or a field, and directions in which it slides are pinned. That can leave one cell's modulus a fifth too high. The moduli are Voigt's averages, an upper bound. Neighbours are counted within 1.32 times the cation's usual distance to its three nearest anions, and their means are over the cations. The mean bond length averages each kind of bond's median. The formation energy is from the elements' crystals and molecules, whose runs had their own cutoff and k-meshes, with no correction. The electrons' responses are plain r²SCAN's. The spectrum is of independent electrons on a finer mesh, with the empty bands raised by HSE06's shift. Tauc's line is fitted where α is 30,000 to 200,000 per cm, and no gap is given where it ends well below the cells' lowest transitions. The index is at 633 nm, from ε∞ in a finite field, with that spectrum's dispersion.", "check_against_measurements": {"summary": "Against measurements on dense films and bulk glasses of oxides and oxynitrides, this method's mean error, and its root-mean-square error in a change, were: density 1% low and 5% (45 cases); Young's modulus 18% low and 21% (29 cases); index 1% high and 3% (34 cases); dielectric constant κ 3% low and 37% (76 cases); Tauc gap 13% low and 23% (31 cases, and 1 with no value). Over amorphous materials of all sorts, they were 1% high and 2% for 50 bond lengths, and 1% high and 13% for 53 coordination numbers. No formation energy or thermal conductivity was compared.", "properties": {"density": {"bar": "met", "least_change_taken_as_resolved": "12%"}, "Young's modulus": {"bar": "missed, with an error in a change of 21% (23% among films), against a bar of 11% and 64% for predicting no change", "least_change_taken_as_resolved": "26%"}, "refractive index": {"bar": "missed, with an error in a change of 4.1% among films, against a bar of 3.5% and 19% for predicting no change", "least_change_taken_as_resolved": "7%"}, "dielectric constant κ": {"bar": "missed, with an error in a change of 37% (45% among films), against a bar of 15% and 90% for predicting no change", "least_change_taken_as_resolved": "57%"}, "Tauc gap": {"bar": "missed, with an error in a change of 23%, against a bar of 9% and 39% for predicting no change", "least_change_taken_as_resolved": "26%"}, "mean bond length": {"bar": "missed, with an error in a change of 2.7% among films, against a bar of 2% and 22% for predicting no change", "least_change_taken_as_resolved": "4%"}, "mean coordination number": {"bar": "missed, with an error in a change of 13% (15% among films), against a bar of 10% and 69% for predicting no change", "least_change_taken_as_resolved": "17%"}}}, "density_g_per_cm3": {"mean": 2.605, "standard_error": 0.046, "cells": 6}, "youngs_modulus_gpa": {"mean": 57.728, "standard_error": 2.815, "cells": 6}, "refractive_index": {"mean": 1.522, "standard_error": 0.013, "cells": 4}, "static_dielectric_constant": {"mean": 5.007, "standard_error": 0.216, "cells": 4}, "tauc_gap_ev": {"mean": 5.053, "standard_error": 0.102, "cells": 4}, "mean_coordination": {"mean": 3.94, "standard_error": 0.009, "cells": 6}, "mean_bond_length_angstrom": {"mean": 1.692, "standard_error": 0.001, "cells": 6}, "formation_energy_ev_per_atom": {"mean": -2.712, "standard_error": 0.005, "cells": 6}, "reuss_lower_bound_on_youngs_modulus_gpa": 48.663, "neighbours": {"O": {"Si": {"number": 1.75, "median_distance_angstrom": 1.621}, "Zn": {"number": 0.466, "median_distance_angstrom": 1.957}}, "Si": {"O": {"number": 4.0, "median_distance_angstrom": 1.621}}, "Zn": {"O": {"number": 3.729, "median_distance_angstrom": 1.957}}}, "spectrum": {"note": "Near and below the gap it includes the defect states that so fast a quench leaves.", "photon_energy_ev": [4.1, 4.6, 5.1, 5.6, 6.1, 6.6, 7.1, 7.6, 8.1], "epsilon_2": [0.0, 0.001, 0.008, 0.026, 0.102, 0.187, 0.27, 0.364, 0.466]}, "notes_on_the_results": {"remarks": ["HSE06's highest filled and lowest empty levels at Γ, which may be a defect's, lie 4.66, 5.14, 4.75, 5.37 eV apart in the cells. It puts the six levels on each side of the gap 1.30 eV further apart, on average, than r²SCAN does.", "Tauc's line is fitted to the cells' mean r²SCAN spectrum of independent electrons, raised by that much, where α is 30,000 to 200,000 cm⁻¹. α first reaches 10,000 cm⁻¹ at 5.85 eV and 100,000 cm⁻¹ at 7.90 eV.", "The cells' own indices are 1.541, 1.490, 1.514, 1.545, and those cells' mean density is 2.648 g/cm³."]}, "run_times": ["melt and quench on the learned potential PET-MAD-S 1.6 (with VASP's single points, to correct its pressure), 6 runs (100 atoms): 5,535 to 5,880 s each on 4 vCPUs (AMD EPYC).", "r²SCAN+rVV10 relaxation in VASP, 6 runs (100 atoms): 511 to 3,012 s each on 16 vCPUs (AMD EPYC).", "r²SCAN response to a field in VASP, 4 runs (100 atoms): 1,295 to 1,739 s each on 16 vCPUs (AMD EPYC).", "r²SCAN response to a field in VASP (again, by damped steps, as the Born charges had missed their sum rule), 3 runs (100 atoms): 1,058 to 1,647 s each on 16 vCPUs (AMD EPYC, Intel Xeon).", "r²SCAN+rVV10 force constants in VASP, 4 runs (100 atoms): 1,351 to 2,055 s each on 16 vCPUs (AMD EPYC, Intel Xeon).", "r²SCAN+rVV10 elastic constants in VASP, 6 runs (100 atoms): 1,616 to 2,989 s each on 16 vCPUs (AMD EPYC).", "HSE06 levels in VASP, 4 runs (100 atoms): 176 to 262 s each on 16 vCPUs (AMD EPYC, Intel Xeon).", "r²SCAN optical spectrum in VASP, 4 runs (100 atoms): 420 to 949 s each on 16 vCPUs (AMD EPYC, Intel Xeon)."]}